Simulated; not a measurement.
{"formula": "Re2C", "space_group": "P6_3/mmc", "property": "the elastic constants, and the bulk, shear and Young's moduli", "method": {"name": "small strains, starting from the crystal as relaxed in vdW-DF3-opt2", "program": "VASP 6.6.1", "run_in": "vdW-DF3-opt2", "as_run": ["VASP strained the relaxed crystal, in vdW-DF3-opt2."], "in_general": "The cell is strained slightly along each independent direction, its atoms are relaxed, and the elastic constants are read from the stresses, in the ground state's own method and magnetic order. The moduli are Hill's means for a dense polycrystal at 0 K. They say how a perfect crystal gives at first, and nothing of when it yields or breaks. Our DFT code, VASP or ABINIT gives the forces and stresses, and our own scripts fit the constants to them. Outside our DFT code they also relax the atoms, and they correct VASP's stress for its cutoff."}, "notes": ["VASP strained the relaxed crystal, in vdW-DF3-opt2."], "values": {"bulk_modulus_in_GPa": 414, "shear_modulus_in_GPa": 272, "Young's_modulus_in_GPa": 668}, "structure": {"cell": {"a": 2.849, "c": 9.865}, "sites": [["Re", "4f", "1/3", "2/3", 0.6082], ["C", "2c", "1/3", "2/3", 0.25]], "relaxed_in": "vdW-DF3-opt2", "starting_structure": "a calculated one from the Materials Project"}, "notes_on_the_results": {"notes": ["Elastic constants in GPa (atoms relaxed under strains of about 2%, x along a and y in the plane of a and b): C₁₁ = 740, C₁₂ = 231, C₁₃ = 211, C₃₃ = 960, C₄₄ = 259.", "A polycrystal, by Hill's mean: bulk modulus 414 GPa, shear modulus 272 GPa, Young's modulus 668 GPa, Poisson's ratio 0.23."]}, "run_times": {"this_calculation": ["The learned potential PET-OMat, finite-difference Hessian to precondition DFT's relaxation, 4 runs (6 atoms): 12 s each on 4 vCPUs (AMD EPYC), summing to 48 s.", "VASP, vdW-DF3-opt2 relaxation in a fixed cell for the elastic constants, 4 runs (6 atoms, 4,032 k-points, 3 steps): 4.5 to 14 min each on 16 vCPUs (Intel Xeon), summing to 34 min.", "Together these used 9.1 vCPU-hours."]}}